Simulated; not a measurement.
{"formula": "SrZrGe2O7", "space_group": "C2", "property": "surface energy and band edges", "of": {"face": "(1 1 -1)", "terminations": ["O, with O at 0.23 Å and Zr at 0.39 Å beneath it as cut", "O, with Sr at 0.31 Å beneath it as cut"]}, "method": {"name": "r²SCAN on a slab, with HSE06 for the band edges that are marked so", "program": "dft", "known_error": "We haven't tested such a face's values against measurement."}, "notes": ["The cut breaks 7.6 Sr–O (2.43 to 2.99 Å), 5.1 Zr–O (2.06 to 2.17 Å) and 2.5 Ge–O (1.79 Å) bonds per nm², for the two new faces together.", "The slab's two sides differ, so its energy and stress are their means, and any pair of numbers is in the order of the terminations.", "The slab is bare and stoichiometric. A learned potential (PET-OMat) chose its cut and starting positions, from which r²SCAN relaxed it, with its middle held. A reconstruction may have been missed.", "The remaining notes are on the crystal's structure and ground state.", "The gap in r²SCAN is typically 20 to 30% too narrow, by our tests."], "caution": "Some of these results are doubtful; see the notes after them.", "structure": {"cell": {"a": 7.211, "b": 8.888, "c": 4.859, "beta": 100.09}, "sites": [["Sr", "2a", 0, 0, 0], ["Zr", "2a", 0, 0.5952, 0], ["Ge", "4c", 0.2166, 0.2725, 0.4275], ["O", "2b", 0, 0.1961, 0.5], ["O", "4c", 0.1225, 0.7788, 0.2642], ["O", "4c", 0.1776, 0.4395, 0.2353], ["O", "4c", 0.2182, 0.6301, 0.7848]], "relaxed_in": "r²SCAN", "starting_structure": "a calculated one from the Open Quantum Materials Database", "slab": {"atoms": 55, "thickness_A": 19.5, "surface_cell": {"a": 5.72, "b": 7.09, "gamma": 104.0}}}, "values": {"mean_surface_energy_J_per_m2": 1.33, "ionisation_energy_eV": null, "electron_affinity_eV": null, "mean_tensile_surface_stress_averaged_over_directions_N_per_m": 1.3, "outer_atoms_move_out_from_slab_middle_A": [{"O": -0.12}, {"O": 0.21}]}, "ground_state": {"method": "r²SCAN", "program": "dft", "energy_above_hull_meV_per_atom": 12, "magnetic_order": "none"}, "notes_on_the_results": {"notes": ["Once relaxed, the slab seems to have an electric field inside, which tilts its levels from one face to the other. So its levels are unreliable, and aren't given as values.", "The slab has a gap of at most 1.0 eV, because its faces have states of their own or charge passes between them. Moments or a larger reconstruction could widen the gap and lower the energy.", "Another cut of this face gives 1.36 J/m², as the mean of its two sides."]}, "run_times": {"this_property": ["The learned potential PET-OMat, first guess at the structure, which DFT may not use (11 atoms): 17 s on 4 vCPUs (AMD EPYC).", "The learned potential PET-OMat, screening and relaxations of candidate slabs, 5 runs (at most 128 atoms): from 2.4 min (1 face) to 11 min (12 faces) on 16 vCPUs (AMD EPYC), summing to 23 min.", "r²SCAN single point, 27 runs: from 13 s (22 atoms, 54 k-points) to 12 min (132 atoms, 30 k-points, cell with vacuum) on 16 vCPUs, summing to 40 min.", "r²SCAN single point, 10 runs: from 12 s (11 atoms, 90 k-points) to 71 s (44 atoms, 10 k-points, cell with vacuum) on 4 vCPUs, summing to 4.8 min.", "r²SCAN relaxation in a fixed cell, 2 runs (cell with vacuum): 2.2 min (33 atoms, 9 k-points, 6 steps) and 2.9 min (44 atoms, 8 k-points, 8 steps) on 4 vCPUs (Intel Xeon Platinum 8488C).", "r²SCAN relaxation in a fixed cell, 7 runs (cell with vacuum): from 16 s (33 atoms, 8 k-points, 7 steps) to 65 s (66 atoms, 8 k-points, 9 steps) on 16 vCPUs (AMD EPYC), summing to 4.8 min.", "r²SCAN single point with band energies, 4 runs (cell with vacuum): from 59 s (55 atoms, 15 k-points, bands at 22 k-points) to 84 s (55 atoms, 20 k-points, bands at 29 k-points) on 16 vCPUs (AMD EPYC), summing to 4.9 min.", "r²SCAN single point with band energies, 2 runs (11 atoms, bands at 1 k-point): 8 s (36 k-points) and 10 s (54 k-points) on 4 vCPUs (AMD EPYC).", "HSE06 single point with band energies (11 atoms, 36 k-points, bands at 1 k-point): 14 s on 16 vCPUs (AMD EPYC).", "HSE06 single point, 4 runs (cell with vacuum): from 47 s (33 atoms, 6 k-points) to 78 s (44 atoms, 6 k-points) on 16 vCPUs (AMD EPYC), summing to 4.0 min.", "Together these used 21 vCPU-hours.", "These runs were for 8 cuts of its faces together."]}}